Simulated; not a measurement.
{"step": "AlH2F* → AlHF* + H*", "face": "W(110)", "about": "Part of a network of reactions for the thermal atomic layer deposition of W on itself. The slab was cut from the crystal at rev-vdW-DF2's lattice (a = 3.172 Å), and is 6.7 Å thick, with its lowest 50% of atoms held. In rev-vdW-DF2's tests of this slab with Cl, CO and an adatom, a finer k-mesh than the energies' moved an energy of adsorption by up to 0.04 eV (2.1%), a wider cell (where the site was the same) by 0.010 eV (0.5%), and more held layers by 0.02 eV (0.8%), where the percentages are of those energies' mean size.", "method": "Plane-wave PAW DFT in our DFT code. rev-vdW-DF2 made the structures and vibrations, from starts that learned potentials proposed, and r²SCAN+rVV10, optB88-vdW and RPBE are single points on those structures. optB88-vdW is close kin to rev-vdW-DF2, so their agreement shows little, and RPBE has no dispersion, so it binds large fragments too weakly. A star marks what is adsorbed. Each fragment is alone in its cell on a clean face, where a film that grows is crowded and rough. Energies are electronic, with no zero-point energy unless they say so. The slab is W64, with its lowest 32 atoms held, in a cell of 1.14 nm² by 22.5 Å, with a dipole correction. Its k-mesh is 3×3 for structures and 3×3 for energies, which are extrapolated from a Gaussian smearing of 0.2 eV. Each energy had a search for lower electronic states. rev-vdW-DF2's also tested for a magnet, and the other methods have spin only where it found one. Wavenumbers are with the slab held still, so by the reduced mass the stretch of a bond to one of its atoms is too low, by up to about half where that atom is much the lighter. Reactants and products are each at their lowest found, and apart, from runs that aren't among those timed here. Free molecules and solids were relaxed in rev-vdW-DF2 too, in cells and meshes of their own, and each method has one cutoff for them and the slab. Atoms count as bonded within 1.22 times the sum of their covalent radii plus 0.1 Å, and hollows of different stacking aren't told apart.", "search": "The learned potential PET-MAD began 18 scans and 40 guesses with the bonds half made, and refined the lowest, which it also tried at 24 other places. Another learned potential climbed from 32 copies of the lowest tops. DFT tried 2 of the lowest paths, and a lower one may exist. Moves between sites and conformers are taken to be faster than the step. One calculator jumped between all these structures, which is the likely cause of any warning on its trajectory's energy.", "known_errors": ["Against 15 barriers of small molecules on Ru, Rh, Ir and NiAl, derived from measurements (three are those of functionals that match molecular beams, one of them RPBE), the mean absolute error was 0.41 eV (46% of the mean size) in rev-vdW-DF2, 0.50 (55%) in r²SCAN+rVV10, 0.35 (39%) in optB88-vdW and 0.16 (18%) in RPBE. On average rev-vdW-DF2 put the 7 from the gas 0.56 eV (77%) too low, the 5 splittings on the surface 0.29 eV (31%) too low and the 3 recombinations 0.28 eV (22%) too high. In rev-vdW-DF2, 29 differences between them of over 0.2 eV (0.87 on average) were 58% off, and 86% had the right sign. So rev-vdW-DF2 missed our pass mark (0.2 eV and 25%, with differences under 50% off and 85% right in sign). RPBE met it. Trends between faces are barely tested. No measured case had a halogen, a precursor or a large ligand, or was on Mo or a silicide.", "In all 26 whole reactions that were checked against tabulated enthalpies (of metal halides, carbonyls and RuO₄), all four methods put the way from the gaseous precursor to the film too far uphill, by a mean 1.6 to 1.9 eV a molecule (47% to 57% of the mean size). Their spread doesn't show this error, and how it's shared among the steps is unknown.", "A random 162 steps were searched again on PET-MAD alone, about three times as hard and from another seed. In rev-vdW-DF2 its top was over 0.1 eV lower (about 14% of a typical barrier) in 24, and that much higher in 11. Only 10 of the lower ones were converged saddles that lead to the products, and those were at most 0.5 eV lower.", "As a test of the program alone, VASP made r²SCAN+rVV10 single points on the same structures for 1099 steps of smaller fragments without spin. Its barriers differed from our DFT code's by a mean 0.004 eV (0.6% of their mean size), and by at most 0.03."], "outcome": "On the lowest proposed path DFT found no saddle, and its start relaxed straight to the products. The top is no stationary point: DFT relaxed it with its reacting coordinates held where PET-MAD's path was highest, and with springs on any other bond within the adsorbate that was about to part.", "top_above_the_reactants_eV": {"rev-vdW-DF2": 0.0, "r²SCAN+rVV10": -0.03, "optB88-vdW": 0.04, "RPBE": 0.02, "range": "0.07 eV, of values near zero (0.07 eV without RPBE)"}, "top_above_the_free_molecule_eV": {"rev-vdW-DF2": -3.29, "r²SCAN+rVV10": -3.82, "optB88-vdW": -3.13, "RPBE": -2.85, "range": "0.97 eV, 30% of their mean size (0.69 eV without RPBE)", "signs": "agree"}, "reaction_energy_eV": {"rev-vdW-DF2": -0.16, "r²SCAN+rVV10": -0.21, "optB88-vdW": -0.13, "RPBE": -0.17, "range": "0.08 eV, 48% of their mean size (0.08 eV without RPBE)", "signs": "agree"}, "rates": {"about": "By transition-state theory, at kT/h over the highest in free energy of the top and the two sides, with no tunnelling, diffusion or count of equivalent paths. Where two fragments meet, a constant is per site, and is to be multiplied by both coverages. The adsorbate's atoms vibrate harmonically on a rigid slab, with imaginary modes and those under 50 cm⁻¹ raised to that, which understates the entropy of what is loosely bound.", "°C": [200, 300, 400], "forward": {"rev-vdW-DF2_zero_point_change_to_the_top_eV": -0.05, "rev-vdW-DF2_prefactor_over_the_top_at_300_°C_per_s": "6.0e+12", "log10_rate_constant_per_s": {"rev-vdW-DF2": [13.0, 13.1, 13.1], "r²SCAN+rVV10": [13.0, 13.1, 13.1], "optB88-vdW": [12.8, 12.9, 12.9], "RPBE": [13.0, 13.0, 13.0], "range": [0.2, 0.2, 0.2], "range_without_RPBE": [0.2, 0.2, 0.2]}}, "backward": {"rev-vdW-DF2_zero_point_change_to_the_top_eV": -0.04, "rev-vdW-DF2_prefactor_over_the_top_at_300_°C_per_s": "5.6e+12", "log10_rate_constant_per_s": {"rev-vdW-DF2": [11.2, 11.6, 11.9], "r²SCAN+rVV10": [10.7, 11.2, 11.5], "optB88-vdW": [11.4, 11.7, 11.9], "RPBE": [11.1, 11.5, 11.7], "range": [0.7, 0.5, 0.4], "range_without_RPBE": [0.7, 0.5, 0.4]}}, "from_the_gas": {"about": "Of an ideal gas that is trapped at every collision, and then either leaves or takes this step, on 15 sites a nm².", "collisions_per_site_and_s_at_10_Pa": [12000.0, 11000.0, 9800.0], "log10_chance_per_collision": {"rev-vdW-DF2": [0.0, 0.0, 0.0], "r²SCAN+rVV10": [0.0, 0.0, 0.0], "optB88-vdW": [0.0, 0.0, 0.0], "RPBE": [0.0, 0.0, 0.0], "range": [0.0, 0.0, 0.0], "range_without_RPBE": [0.0, 0.0, 0.0]}}}, "in_rev-vdW-DF2": {"apart": {"AlH2F*": "Al to 3 W; H to 1 W (×2)", "AlHF*": "Al to 4 W; H to 1 W", "H*": "H to 3 W"}, "along_the_path": {"top": {"eV_against_the_top_on_the_structures_mesh": 0.0, "parting_Al1–H3_Å": 2.18, "bonded": "Al to 3 W; H to 2 W; H to 1 W"}, "after": {"eV_against_the_top_on_the_structures_mesh": 0.0, "parting_Al1–H3_Å": 2.21, "bonded": "Al to 3 W; H to 2 W; H to 1 W"}}, "at_the_top": {"bonds_to_the_slab_Å": {"Al1–W(s)": [2.62, 2.66, 2.82], "H3–W(s)": [1.88, 2.09], "H4–W(s)": [1.83]}, "own_bonds_Å": {"Al1–F2": 1.66, "Al1–H4": 1.81}, "bader_charge_e": -0.27, "bader_charges_e": {"Al1": 1.71, "F2": -0.87, "H3": -0.5, "H4": -0.6}, "work_function_eV": {"clean": 5.02, "with_it": 5.42}, "d_band_centre_of_the_bonded_atoms_when_clean_eV": 0.0, "largest_move_of_a_slab_atom_Å": 0.07, "wavenumbers_cm-1": "202i 75 98 150 210 240 342 663 822 1031 1403 1557", "structure_Å": "Al1 0.00 0.00 2.10; F2 0.19 0.09 3.75; H3 2.05 0.16 1.37; H4 -0.39 -1.75 1.83; W(s) 1.20 1.16 0.03; W(s) -0.68 -1.49 0.05; W(s) -1.56 1.15 0.04; W(s) 2.14 -1.44 0.03"}}, "notes": ["Another path has a saddle in rev-vdW-DF2, at +0.16 eV from this top.", "No barrier was sought between the gas and its adsorbed state."], "run_times": ["a search for a fragment's poses with the learned potential PET-MAD (68 atoms): 193 s on 16 vCPUs (Intel Xeon).", "a search for a step's saddles with the learned potential PET-MAD (68 atoms): 387 s on 16 vCPUs (Intel Xeon).", "rev-vdW-DF2 search for a saddle and its ends in our DFT code, with the learned potential PET-MAD choosing the steps, 2 runs (68 atoms): 419 to 1,013 s each on 16 vCPUs (AMD EPYC).", "rev-vdW-DF2 relaxation of a slab in our DFT code (64 atoms): 78 s on 16 vCPUs (Intel Xeon).", "rev-vdW-DF2 single point on a slab in our DFT code, with a search for lower electronic states, 3 runs (64 to 68 atoms): 35 to 337 s each on 16 vCPUs (AMD EPYC).", "r²SCAN+rVV10 single point on a slab in our DFT code, with a search for lower electronic states, 2 runs (64 to 68 atoms): 196 to 456 s each on 16 vCPUs (Intel Xeon).", "optB88-vdW single point on a slab in our DFT code, with a search for lower electronic states, 2 runs (64 to 68 atoms): 75 to 80 s each on 16 vCPUs (AMD EPYC).", "RPBE single point on a slab in our DFT code, with a search for lower electronic states, 2 runs (64 to 68 atoms): 36 to 44 s each on 16 vCPUs (AMD EPYC).", "searches for saddles and their ends with a learned potential, and not DFT (68 atoms): 20 s on one shared H100.", "rev-vdW-DF2 force constants of an adsorbate by finite differences in our DFT code (68 atoms): 1,373 s on 16 vCPUs (Intel Xeon)."]}